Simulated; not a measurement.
{"formula": "Ag2Al2Se3S", "space_group": "C2", "property": "infrared spectrum", "method": {"name": "r²SCAN, from the harmonic vibrations at Γ and the Born charges", "program": "dft", "known_error": "In our tests of r²SCAN on 200 measured infrared and Raman lines of 41 crystals, half of the frequencies were within 1.6% and nine in ten within 7%, soft ones worst, but no intensity was compared with a measurement."}, "notes": ["By symmetry, the optical modes are 10A + 11B, seen in both Raman and infrared spectra.", "The lines are at their harmonic, transverse frequencies. Stability away from Γ wasn't calculated. Only some are described one by one, mostly the strongest. Intensities are areas, averaged over directions and for a mole of the formula as it's written. A relative one has the largest as 100. Brackets give the direction of the field that is absorbed. Only the main shares of the kinetic energy are given. A line with no motion named may still stretch bonds.", "The remaining notes are on the crystal's structure and ground state.", "r²SCAN puts Cu's and Ag's filled d levels too high, so such a compound's gap is typically 0.6 to 1.1 eV too narrow, and can close."], "caution": "Some of these results are doubtful; see the notes after them.", "values": {"infrared_active_lines": 21, "strongest_line_cm-1": 420, "its_intensity_km_per_mol": 641, "total_intensity_km_per_mol": 2331, "highest_polar_longitudinal_frequency_cm-1": 457, "lines": [{"frequency_cm-1": 26, "symmetry": "A (∥ b)", "relative_intensity": 0, "raman_active": true, "kinetic_energy": "Ag 73%, Se 22%"}, {"frequency_cm-1": 149, "symmetry": "B (⊥ b)", "relative_intensity": 5, "raman_active": true, "kinetic_energy": "Se 76%, Ag 17%"}, {"frequency_cm-1": 151, "symmetry": "A (∥ b)", "relative_intensity": 4, "raman_active": true, "kinetic_energy": "Se 75%, Ag 23%"}, {"frequency_cm-1": 217, "symmetry": "B (⊥ b)", "relative_intensity": 10, "raman_active": true, "kinetic_energy": "S 88%"}, {"frequency_cm-1": 337, "symmetry": "B (⊥ b)", "relative_intensity": 80, "raman_active": true, "kinetic_energy": "Al 72%, Se 28%", "motion": "stretches Al–Se"}, {"frequency_cm-1": 344, "symmetry": "A (∥ b)", "relative_intensity": 49, "raman_active": true, "kinetic_energy": "Al 75%, Se 25%", "motion": "stretches Al–Se"}, {"frequency_cm-1": 359, "symmetry": "A (∥ b)", "relative_intensity": 18, "raman_active": true, "kinetic_energy": "Al 91%", "motion": "stretches Al–Se"}, {"frequency_cm-1": 364, "symmetry": "B (⊥ b)", "relative_intensity": 36, "raman_active": true, "kinetic_energy": "Al 88%", "motion": "stretches Al–Se"}, {"frequency_cm-1": 401, "symmetry": "A (∥ b)", "relative_intensity": 44, "raman_active": true, "kinetic_energy": "Al 72%, S 27%", "motion": "stretches Al–S"}, {"frequency_cm-1": 420, "symmetry": "B (⊥ b)", "relative_intensity": 100, "raman_active": true, "kinetic_energy": "S 55%, Al 45%", "motion": "stretches Al–S"}], "all_absorbing_lines_cm-1": [26, 35, 54, 64, 96, 96, 149, 151, 151, 155, 159, 171, 217, 235, 248, 337, 344, 359, 364, 401, 420], "their_relative_intensities": [0, 0, 0, 0, 4, 2, 5, 4, 2, 1, 4, 0, 10, 0, 4, 80, 49, 18, 36, 44, 100]}, "structure": {"cell": {"a": 12.224, "b": 5.982, "c": 5.884, "beta": 118.28}, "sites": [["Ag", "4c", 0.1159, 0, 0.842], ["Al", "4c", 0.1233, 0.4893, 0.3776], ["Se", "2a", 0, 0.707, 0], ["Se", "4c", 0.2539, 0.7352, 0.7203], ["S", "2b", 0, 0.2961, 0.5]], "relaxed_in": "r²SCAN", "starting_structure": "a calculated one from the Open Quantum Materials Database"}, "ground_state": {"method": "r²SCAN", "program": "dft", "energy_above_hull_meV_per_atom": 3, "magnetic_order": "none"}, "notes_on_the_results": {"notes": ["The second strongest line, at 337 cm⁻¹, is 80% as strong as the strongest, so a small error could make them change places.", "The Born charges, as means over directions and each element's atoms, are 1.11 for Ag, 2.60 for Al, −1.80 for Se and −2.02 for S."]}, "run_times": {"this_property": ["r²SCAN DFPT Γ-point phonons, permittivity and Born charges with their ground state (8 atoms, 75 k-points, 144-point k-mesh for the field's response in a reduced basis): 3.4 min on 16 vCPUs (AMD EPYC)."]}}